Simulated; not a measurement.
{"formula": "CsNdS2", "space_group": "P6_3/mmc", "property": "relaxed structure and formation energy", "method": {"name": "r²SCAN+rVV10", "program": "our DFT code", "known_error": "On compounds with a large volume per atom in our tests, it missed measured formation enthalpies by 0.06 eV per atom and volumes by 1.7% on average. Its competing phases and elements may have used any of our builds. Put on one zero, their energies agreed within 0.13 meV per atom in nine of ten, but about one magnetic run in fifty ended in another state."}, "notes": ["A learned potential took the relaxation's first steps, and DFT finished it. No distortion of lower symmetry was looked for, except any that an order of spins or orbitals brings, so the crystal may be unstable against one.", "The hull is built from a list of measured and predicted phases of these elements, in the same method. Most of those were relaxed by a learned potential and then loosely by DFT, which in a few left the potential's cell as it was.", "The formation energy is relative to bcc Cs, double hcp Nd and orthorhombic S₈.", "Nd is calculated as trivalent, with its 4f electrons held in the core, so their moment and levels are left out. Its PAW file is pslibrary's, regenerated with an added f projector that was set by agreement with VASP.", "Holding 4f in the core leaves false steps in formation energy from one lanthanide to the next. The energy above the hull mostly cancels these steps. A frozen 4f shell overstates the lanthanides' contraction. In our r²SCAN tests against measured cells, insulators' volumes were typically 2% too large with Pr or Nd and 1 to 2% too small with Dy to Tm, against 0.5% too large with Y, La or Lu.", "The gap in r²SCAN+rVV10 is usually too narrow, but the 4f levels that are left out, above all Pr's and Tb's, can really lie inside a wide gap, and make the real one narrower still."], "structure": {"cell": {"a": 4.204, "c": 16.089}, "sites": [["Cs", "2c", "1/3", "2/3", 0.25], ["Nd", "2a", 0, 0, 0], ["S", "4f", "1/3", "2/3", 0.5946]], "relaxed_in": "r²SCAN+rVV10", "before_relaxation": {"source": "a calculated one from the Materials Project", "space_group": "P6_3/mmc", "cell": {"a": 4.23, "c": 16.197}, "sites": [["Cs", "2c", "1/3", "2/3", 0.25], ["Nd", "2a", 0, 0, 0], ["S", "4f", "1/3", "2/3", 0.5937]]}}, "values": {"formation_energy_eV_per_atom": -2.136, "energy_above_hull_meV_per_atom": 0, "band_gap_eV": 2.48, "gap_is_direct": false, "least_direct_gap_eV": 2.86, "density_g_per_cm3": 4.6, "volume_Å3_per_atom": 30.78, "magnetic_order_without_4f_moments": "none", "dimensions_of_bonding": 3, "is_polar": false, "nearest_neighbours_Å": {"Nd–S": 2.86, "Cs–S": 3.48}, "neighbours": {"Cs": "6 S at 3.48 Å [CsS₆ trigonal prism]", "Nd": "6 S at 2.86 Å [NdS₆ octahedron, angles 86 to 94°]", "S": "3 Nd at 2.86 Å and 3 Cs at 3.48 Å"}, "lowest_mixture_of_other_formulas": [{"formula": "Nd2S3", "space_group": "Pnma", "share_of_atoms": 0.625, "formation_energy_eV_per_atom": -2.419, "structure_is_from": "the Materials Project"}, {"formula": "Cs2S", "space_group": "Pnma", "share_of_atoms": 0.375, "formation_energy_eV_per_atom": -1.279, "structure_is_from": "the Materials Project"}], "energy_above_that_mixture_meV_per_atom": -145}, "notes_on_the_results": {"notes": ["Through its 6 S, Nd shares edges with 6 Nd. That count leaves out Cs.", "Another structure of this formula, one from the Materials Project in space group R-3m, lies 2 meV per atom above the crystal, which counts as a tie, and has nearly the same volume.", "The relaxed crystal is itself among the listed phases, one from the Materials Project, and the Materials Project or the COD lists a sample in its space group.", "No moments survive from a start with parallel spins.", "The band gap is indirect, from Γ to M. The least direct gap lies at M."]}, "run_times": {"relaxation_and_ground_state": ["The learned potential PET-OMat, first guess at the structure, which DFT may not use (8 atoms): 6 s on 4 vCPUs (AMD EPYC).", "Our DFT code, r²SCAN+rVV10 single point, 2 runs (8 atoms): 9 s (72 k-points, spin-polarised) and 13 s (243 k-points) on 4 vCPUs (AMD EPYC).", "Our DFT code, r²SCAN+rVV10 relaxation (8 atoms, 72 k-points, 4 steps): 14 s on 4 vCPUs (AMD EPYC).", "Our DFT code, r²SCAN+rVV10 single point with band energies, 2 runs (8 atoms, 72 k-points): 8 s (bands at 8 k-points) and 14 s (bands at 47 k-points) on 4 vCPUs (AMD EPYC).", "Together these used 4.3 vCPU-minutes."]}}